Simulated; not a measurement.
{"formula": "Ca2CuO3", "space_group": "Immm", "property": "sound speeds, the Debye temperature, and rough estimates of the thermal conductivity", "method": {"name": "Christoffel's equation for sound, starting from the crystal as relaxed in optB86b-vdW", "program": "VASP 6.6.1", "run_in": "optB86b-vdW", "by_quantity": ["Debye temperature, longitudinal speed of sound, transverse speed of sound: optB86b-vdW, from the elastic constants"], "in_general": "The elastic constants, from strained cells in the ground state's own method, give the speeds and the Debye temperature. Cahill's model gives the conductivity of a glass, and Slack's formula a rough one for the crystal, with no scattering calculated and the anharmonicity guessed from Poisson's ratio. In our test on 51 measured crystals, with r²SCAN's elastic constants, Slack's was typically off by a factor of 2.6, either way. The ground state's own program gives the stresses. Our own scripts fit the elastic constants to them, and apply the published formulas."}, "values": {"longitudinal_sound_speed_of_a_polycrystal_in_km/s": 7.01, "shear_sound_speed_of_a_polycrystal_in_km/s": 3.97, "Debye_mean_of_the_sound_speeds_in_km/s": 4.33, "highest_sound_speed_in_any_direction_in_km/s": 8.34, "lowest_sound_speed_in_any_direction_in_km/s": 3.07, "acoustic_impedance_of_a_polycrystal_in_MRayl": 30.0, "Debye_temperature_from_the_elastic_constants_in_K": 557, "least_lattice_thermal_conductivity_at_300_K_by_Cahill's_model_in_W/(m_K)": 1.25, "lattice_thermal_conductivity_at_300_K_by_Slack's_formula_in_W/(m_K)": 16.7}, "structure": {"cell": {"a": 3.236, "b": 3.799, "c": 12.103}, "sites": [["Ca", "4i", 0, 0, 0.3509], ["Cu", "2a", 0, 0, 0], ["O", "2d", 0.5, 0, 0.5], ["O", "4i", 0, 0, 0.1609]], "relaxed_in": "optB86b-vdW", "starting_structure": "a measured one from the Crystallography Open Database"}, "notes_on_the_results": {"notes": ["Sound, from the elastic constants by VASP's optB86b-vdW: in a polycrystal 7.01 km/s lengthwise and 3.97 in shear, from a bulk modulus of 120 GPa, a shear modulus of 67.5 GPa and a density of 4.28 g/cm³. Its acoustic impedance is 30.0 MRayl.", "The three waves' speeds in km/s are 6.58, 3.29 and 3.07 along a; 7.88, 4.93 and 3.07 along b; 7.97, 4.93 and 3.29 along c. Over all directions they range from 3.07 to 8.34.", "Debye temperature: 557 K, from a mean speed of 4.33 km/s, which is over the single crystal's directions and weights the slowest waves most.", "Cahill's model gives 1.25 W/(m K) at 300 K for the conductivity that its lattice would have as a glass, which is roughly the least that it could have.", "Slack's formula gives 17 W/(m K) at 300 K, for 6 atoms in the primitive cell and a Grüneisen parameter of 1.57, which is only guessed from Poisson's ratio, 0.26. No scattering of phonons was calculated."]}, "run_times": {"this_calculation": ["The learned potential PET-OMat, finite-difference Hessian to precondition DFT's relaxation, 9 runs (12 atoms): 10 to 12 s each on 4 vCPUs (AMD EPYC), summing to 1.7 min.", "VASP, optB86b-vdW relaxation in a fixed cell for the elastic constants, 9 runs (12 atoms, 12×12×12 k-mesh, spin-polarised): from 56 min (2 steps) to 3.5 h (3 steps) on 16 vCPUs, summing to 15 h.", "Together these used 245 vCPU-hours."]}}